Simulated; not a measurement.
{"formula": "RbTlGeS3", "space_group": "C2/m", "property": "relaxed structure and formation energy", "method": {"name": "r²SCAN+rVV10", "program": "our DFT code"}, "notes": ["A learned potential took the relaxation's first steps, and DFT finished it. No distortion of lower symmetry was looked for, except any that an order of spins or orbitals brings, so the crystal may be unstable against one.", "The values with spin–orbit coupling rest on a further run, with no atom moved. All the others leave it out. In our tests on six compounds, our DFT code and VASP differed by 0.01 eV per atom on average in the coupling's effect on the formation energy.", "The hull is built from a list of measured and predicted phases of these elements, in the same method. Most of those were relaxed by a learned potential and then loosely by DFT, which in a few left the potential's cell as it was.", "Without spin–orbit coupling, which lowers free atoms of Tl, Pb, Bi and Po, the cohesive energy is too high.", "A label such as S1 counts that element's sites, in the structure's order.", "The formation energy is relative to bcc Rb, hcp Tl, diamond Ge and orthorhombic S₈.", "The gap in r²SCAN+rVV10 is typically 20 to 30% too narrow, by our tests."], "values": {"formation_energy_eV_per_atom": -0.82, "energy_above_hull_meV_per_atom": 0, "cohesive_energy_eV_per_atom": 3.57, "band_gap_eV": 2.05, "gap_is_direct": false, "least_direct_gap_eV": 2.42, "density_g_per_cm3": 4.49, "volume_Å3_per_atom": 28.28, "magnetic_order": "none", "formation_energy_with_spin_orbit_eV_per_atom": -0.796, "band_gap_with_spin_orbit_eV": 2.02, "least_direct_gap_with_spin_orbit_eV": 2.39, "dimensions_of_bonding": 3, "is_polar": false, "nearest_neighbours_Å": {"Ge–S": 2.16, "Tl–S": 2.96, "Rb–S": 3.34}, "neighbours": {"Rb": "7 S at 3.34 to 3.62 Å [2 more S at 4.16 Å]", "Tl": "5 S at 2.96 to 3.38 Å [2 more S at 3.56 Å]", "Ge": "4 S (1 at 2.16, 1 at 2.18 and 2 at 2.28 Å) [GeS₄ tetrahedron, angles 94 to 115°]", "S1": "2 Ge at 2.28 Å (86° apart) and 2 Rb at 3.62 Å", "S2": "1 Ge at 2.16 Å, 3 Tl (1 at 3.10 and 2 at 3.38 Å) and 2 Rb at 3.34 and 3.38 Å", "S3": "1 Ge at 2.18 Å, 2 Tl at 2.96 and 3.22 Å and 3 Rb (1 at 3.39 and 2 at 3.43 Å)"}, "shortest_distances_of_other_pairs_Å": {"Ge–Ge": 3.1, "Tl–Ge": 3.59}, "lowest_mixture_of_other_formulas": [{"formula": "Rb2Ge2S5", "space_group": "C2/c", "share_of_atoms": 0.375, "formation_energy_eV_per_atom": -0.922, "structure_is_from": "the Materials Project"}, {"formula": "Tl4GeS4", "space_group": "Cc", "share_of_atoms": 0.375, "formation_energy_eV_per_atom": -0.496, "structure_is_from": "the Materials Project"}, {"formula": "Rb2GeS3", "space_group": "C2/m", "share_of_atoms": 0.25, "formation_energy_eV_per_atom": -1.125, "structure_is_from": "the Materials Project"}], "energy_above_that_mixture_meV_per_atom": -7}, "structure": {"cell": {"a": 12.911, "b": 6.745, "c": 9.462, "beta": 124.55}, "sites": [["Rb", "4i", 0.2035, 0, 0.8263], ["Tl", "4i", 0.4013, 0, 0.6125], ["Ge", "4i", 0.117, 0, 0.1887], ["S", "4g", 0, 0.248, 0], ["S", "4i", 0.1109, 0, 0.4126], ["S", "4i", 0.3055, 0, 0.2444]], "relaxed_in": "r²SCAN+rVV10", "before_relaxation": {"source": "a calculated one from the Open Quantum Materials Database", "space_group": "P-1", "cell": {"a": 6.903, "b": 7.367, "c": 8.732, "alpha": 86.75, "beta": 66.74, "gamma": 64.78}, "sites": [["Rb", "2i", 0.1087, 0.0701, 0.1803], ["Tl", "2i", 0.2932, 0.3074, 0.6031], ["Ge", "2i", 0.4357, 0.451, 0.1846], ["S", "2i", 0.2405, 0.5207, 0.0117], ["S", "2i", 0.2424, 0.6787, 0.4076], ["S", "2i", 0.4589, 0.8637, 0.7616]]}}, "notes_on_the_results": {"notes": ["The crystal's relaxation began in space group P-1 with 12 atoms in the primitive cell, and ended within 0.03 Å of the higher symmetry of space group C2/m.", "Through its 5 S, Tl shares edges with 3 Tl and 1 Ge, and corners with 2 Tl (Tl–S–Tl 173°) and 3 Ge. Through its 4 S, Ge shares edges with 1 Tl and 1 Ge, and corners with 3 Tl. That count leaves out Rb.", "Another structure of this formula, one from OQMD in space group P-1, is level with the crystal, and has nearly the same volume.", "No moments survive from a start with parallel spins.", "The band gap is indirect, from the zone-boundary point k = (0.5, 0.5, 0) to a point near k = (0, 0, 0.33). The least direct gap lies at the zone-boundary point k = (0, 0, 0.5). Here k is in the reciprocal axes of the conventional cell."], "on_the_method": {"known_error": "On compounds with a large volume per atom in our tests, it missed measured formation enthalpies by 0.06 eV per atom and volumes by 1.7% on average. Its competing phases and elements may have used any of our builds. Put on one zero, their energies agreed within 0.13 meV per atom in nine of ten, but about one magnetic run in fifty ended in another state."}}, "run_times": {"relaxation_and_ground_state": ["The learned potential PET-MAD, first guess at the structure, which DFT may not use (12 atoms): 12 s on 4 vCPUs (AMD EPYC).", "Our DFT code, r²SCAN+rVV10 single point (12 atoms, 36 k-points, spin-polarised): 15 s on 16 vCPUs (Intel Xeon).", "Our DFT code, r²SCAN+rVV10 single point (12 atoms, 3×3×3 k-mesh): 14 s on 4 vCPUs (Intel Xeon).", "Our DFT code, r²SCAN+rVV10 relaxation, 3 runs (12 atoms): from 8 s (40 k-points, 2 steps) to 19 s (36 k-points, 10 steps) on 16 vCPUs (Intel Xeon), summing to 39 s.", "Our DFT code, r²SCAN+rVV10 single point with band energies, 3 runs (12 atoms, 40 k-points): from 6 s (bands at 52 k-points) to 10 s (bands at 125 k-points) on 16 vCPUs, summing to 23 s.", "Our DFT code, r²SCAN+rVV10+SOC single point with band energies (12 atoms, 3×3×3 k-mesh, bands at 13 k-points): 14 s on 16 vCPUs (Intel Xeon).", "Together these used 26 vCPU-minutes."]}}